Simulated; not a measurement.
{"formula": "La6N3S4Cl", "space_group": "Pnma", "property": "electric field gradients and quadrupole couplings", "method": {"name": "r²SCAN", "program": "dft", "known_error": "In our tests on 74 crystals, 83 quadrupole couplings of various elements lay typically 10% from the measured ones, and within 25% four times in five, though small ones can be far off."}, "notes": ["The gradients are for atoms at rest. Vzz is the tensor's principal value of largest size. A coupling is the size of eQVzz/h, for the isotope's tabulated quadrupole moment Q (Stone, IAEA, INDC(NDS)-0833, 2021). A site's number counts its element's sites in the structure's order.", "The remaining notes are on the crystal's structure and ground state.", "The gap in r²SCAN is typically 20 to 30% too narrow, by our tests."], "caution": "Some of these results are doubtful; see the notes after them.", "values": {"sites": {"La1": {"Vzz_1e21_V_per_m2": -15.0, "asymmetry": 0.85, "isotope": "139La", "quadrupole_coupling_size_MHz": 74.8, "highest_NQR_line_MHz": 14.8}, "La2": {"Vzz_1e21_V_per_m2": 10.1, "asymmetry": 0.51, "isotope": "139La", "quadrupole_coupling_size_MHz": 50.3, "highest_NQR_line_MHz": 10.5}, "La3": {"Vzz_1e21_V_per_m2": 11.1, "asymmetry": 0.18, "isotope": "139La", "quadrupole_coupling_size_MHz": 55.5, "highest_NQR_line_MHz": 11.8}, "La4": {"Vzz_1e21_V_per_m2": 21.3, "asymmetry": 0.6, "isotope": "139La", "quadrupole_coupling_size_MHz": 106, "highest_NQR_line_MHz": 21.8}, "La5": {"Vzz_1e21_V_per_m2": -13.2, "asymmetry": 0.52, "isotope": "139La", "quadrupole_coupling_size_MHz": 65.8, "highest_NQR_line_MHz": 13.7}, "La6": {"Vzz_1e21_V_per_m2": -13.9, "asymmetry": 0.55, "isotope": "139La", "quadrupole_coupling_size_MHz": 69.3, "highest_NQR_line_MHz": 14.4}, "N1": {"Vzz_1e21_V_per_m2": 1.46, "asymmetry": 0.82, "isotope": "14N", "quadrupole_coupling_size_MHz": 0.724, "highest_NQR_line_MHz": 0.691}, "N2": {"Vzz_1e21_V_per_m2": -1.87, "asymmetry": 0.27, "isotope": "14N", "quadrupole_coupling_size_MHz": 0.926, "highest_NQR_line_MHz": 0.757}, "N3": {"Vzz_1e21_V_per_m2": -1.71, "asymmetry": 0.45, "isotope": "14N", "quadrupole_coupling_size_MHz": 0.846, "highest_NQR_line_MHz": 0.729}, "S1": {"Vzz_1e21_V_per_m2": 2.27, "asymmetry": 0.41, "isotope": "33S", "quadrupole_coupling_size_MHz": 3.82, "highest_NQR_line_MHz": 1.96}, "S2": {"Vzz_1e21_V_per_m2": 1.81, "asymmetry": 0.89, "isotope": "33S", "quadrupole_coupling_size_MHz": 3.03, "highest_NQR_line_MHz": 1.7}, "S3": {"Vzz_1e21_V_per_m2": -1.14, "asymmetry": 0.9, "isotope": "33S", "quadrupole_coupling_size_MHz": 1.91, "highest_NQR_line_MHz": 1.08}, "S4": {"Vzz_1e21_V_per_m2": 1.78, "asymmetry": 0.13, "isotope": "33S", "quadrupole_coupling_size_MHz": 2.99, "highest_NQR_line_MHz": 1.5}, "Cl": {"Vzz_1e21_V_per_m2": 2.96, "asymmetry": 0.72, "Vzz_axis": "at 57° to its shortest bond (to La)", "isotope": "35Cl", "quadrupole_coupling_size_MHz": 5.84, "highest_NQR_line_MHz": 3.16}}}, "structure": {"cell": {"a": 11.902, "b": 4.117, "c": 27.238}, "sites": [["La", "4c", 0.0533, 0.25, 0.1905], ["La", "4c", 0.057, 0.25, 0.9257], ["La", "4c", 0.0909, 0.25, 0.4595], ["La", "4c", 0.1173, 0.25, 0.7055], ["La", "4c", 0.2609, 0.25, 0.3299], ["La", "4c", 0.2671, 0.25, 0.0648], ["N", "4c", 0.3868, 0.25, 0.2608], ["N", "4c", 0.4032, 0.25, 0.0108], ["N", "4c", 0.4361, 0.25, 0.3746], ["S", "4c", 0.2857, 0.25, 0.8961], ["S", "4c", 0.3204, 0.25, 0.6391], ["S", "4c", 0.3531, 0.25, 0.5051], ["S", "4c", 0.4557, 0.25, 0.1359], ["Cl", "4c", 0.367, 0.25, 0.7663]], "relaxed_in": "r²SCAN", "starting_structure": "a calculated one from the Materials Project"}, "ground_state": {"method": "r²SCAN", "program": "dft", "energy_above_hull_meV_per_atom": 62, "magnetic_order": "none"}, "notes_on_the_results": {"notes": ["By Löwdin's projections, Cl's p orbital along the axis of Vzz holds 1.77 electrons, and the two across it 1.82 each on average. These counts move charge from anions to cations, so they compare only between sites with like neighbours, and to about 0.03 electron. In our tests an imbalance of under 0.2 electron followed the gradient poorly.", "Where the asymmetry is near 1, Vzz's sign and axis say little.", "The remaining notes are on the crystal's structure and ground state.", "The crystal lies 62 meV per atom above another structure of this formula, one built by analogy with a form of La₆N₃S₄Br, in space group Pnma too but with its atoms arranged differently."]}, "run_times": {"this_property": ["r²SCAN single point with electric field gradients (56 atoms, 28 k-points): 46 s on 16 vCPUs (AMD EPYC).", "r²SCAN single point (56 atoms, 28 k-points): 68 s on 16 vCPUs (AMD EPYC).", "Together these used 30 vCPU-minutes."]}}